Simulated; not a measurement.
{"formula": "C9H15NO2", "space_group": "P1", "property": "electric field gradients and quadrupole couplings", "method": {"name": "r²SCAN+rVV10", "program": "dft", "known_error": "In our tests on 74 crystals, 83 quadrupole couplings of various elements lay typically 10% from the measured ones, and within 25% four times in five, though small ones can be far off."}, "notes": ["The gradients are for atoms at rest. Vzz is the tensor's principal value of largest size. A coupling is the size of eQVzz/h, for the isotope's tabulated quadrupole moment Q (Stone, IAEA, INDC(NDS)-0833, 2021). A site's number counts its element's sites in the structure's order.", "Our tests had no ²H, and no ¹⁴N in a molecule. Where water or a CH₃, NH₃ or NH₄ group turns, a measured coupling is an average, and can be far smaller.", "The remaining notes are on the crystal's structure and ground state.", "In a crystal of molecules, the gap in r²SCAN+rVV10 was typically 35 to 45% narrower than by G₀W₀ in our tests."], "caution": "Some of these results are doubtful; see the notes after them.", "structure": {"cell": {"a": 4.875, "b": 9.853, "c": 9.69, "alpha": 97.79, "beta": 99.53, "gamma": 102.51}, "sites": [["C", "1a", 0, 0, 0], ["C", "1a", 0.0272, 0.1412, 0.4028], ["C", "1a", 0.2092, 0.2349, 0.5405], ["C", "1a", 0.2427, 0.0121, 0.6296], ["C", "1a", 0.2356, 0.2931, 0.0193], ["C", "1a", 0.2933, 0.5722, 0.6017], ["C", "1a", 0.3234, 0.4783, 0.4688], ["C", "1a", 0.3247, 0.0497, 0.0456], ["C", "1a", 0.4384, 0.3528, 0.5092], ["C", "1a", 0.4354, 0.2076, 0.0759], ["C", "1a", 0.5219, 0.5636, 0.3884], ["C", "1a", 0.8223, 0.0174, 0.4331], ["C", "1a", 0.9196, 0.7673, 0.1775], ["C", "1a", 0.8553, 0.5905, 0.9556], ["C", "1a", 0.8992, 0.8429, 0.9365], ["C", "1a", 0.9536, 0.9377, 0.5375], ["C", "1a", 0.9928, 0.7421, 0.0308], ["C", "1a", 0.9961, 0.2159, 0.8963], ["H", "1a", 0.0703, 0.282, 0.6002], ["H", "1a", 0.1111, 0.4378, 0.3984], ["H", "1a", 0.1761, 0.0991, 0.3454], ["H", "1a", 0.1568, 0.5133, 0.6634], ["H", "1a", 0.1301, 0.3232, 0.1066], ["H", "1a", 0.2054, 0.6606, 0.5757], ["H", "1a", 0.2266, 0.7584, 0.045], ["H", "1a", 0.3554, 0.3902, 0.994], ["H", "1a", 0.4078, 0.0077, 0.1382], ["H", "1a", 0.4505, 0.657, 0.3638], ["H", "1a", 0.4174, 0.0113, 0.9567], ["H", "1a", 0.5045, 0.6176, 0.6706], ["H", "1a", 0.5338, 0.3082, 0.4243], ["H", "1a", 0.5368, 0.5005, 0.2893], ["H", "1a", 0.5432, 0.1964, 0.6925], ["H", "1a", 0.611, 0.3919, 0.6037], ["H", "1a", 0.7387, 0.5999, 0.4536], ["H", "1a", 0.691, 0.7628, 0.1695], ["H", "1a", 0.6213, 0.5728, 0.932], ["H", "1a", 0.6638, 0.8154, 0.9077], ["H", "1a", 0.719, 0.0266, 0.8155], ["H", "1a", 0.8013, 0.9024, 0.6043], ["H", "1a", 0.9119, 0.1996, 0.336], ["H", "1a", 0.9692, 0.6865, 0.2377], ["H", "1a", 0.9024, 0.0223, 0.0923], ["H", "1a", 1.0427, 0.8696, 0.2392], ["H", "1a", 0.9807, 0.8411, 0.4764], ["H", "1a", 0.9086, 0.5145, 0.0213], ["H", "1a", 0.9773, 0.8268, 0.8371], ["H", "1a", 0.9229, 0.5665, 0.8551], ["O", "1a", 0.3743, 0.9447, 0.7049], ["O", "1a", 0.569, 0.98, 0.3771], ["O", "1a", 0.6765, 0.2655, 0.1426], ["O", "1a", 0.8932, 0.2798, 0.807], ["N", "1a", 0.3463, 0.1487, 0.6279], ["N", "1a", 0.9005, 0.0772, 0.891]], "relaxed_in": "r²SCAN+rVV10", "starting_structure": "a measured one from the Crystallography Open Database"}, "values": {"sites": {"C1": {"Vzz_1e21_V_per_m2": 2.84, "asymmetry": 0.25}, "C2": {"Vzz_1e21_V_per_m2": -0.97, "asymmetry": 0.51}, "C3": {"Vzz_1e21_V_per_m2": 2.92, "asymmetry": 0.46}, "C4": {"Vzz_1e21_V_per_m2": 3.57, "asymmetry": 0.34}, "C5": {"Vzz_1e21_V_per_m2": -0.54, "asymmetry": 0.78}, "C6": {"Vzz_1e21_V_per_m2": 0.48, "asymmetry": 0.21}, "C7": {"Vzz_1e21_V_per_m2": -0.41, "asymmetry": 0.87}, "C8": {"Vzz_1e21_V_per_m2": -0.69, "asymmetry": 0.61}, "C9": {"Vzz_1e21_V_per_m2": 0.7, "asymmetry": 0.71}, "C10": {"Vzz_1e21_V_per_m2": 5.45, "asymmetry": 0.14}, "C11": {"Vzz_1e21_V_per_m2": 0.4, "asymmetry": 0.46}, "C12": {"Vzz_1e21_V_per_m2": 5.44, "asymmetry": 0.16}, "C13": {"Vzz_1e21_V_per_m2": 0.32, "asymmetry": 0.37}, "C14": {"Vzz_1e21_V_per_m2": 0.51, "asymmetry": 0.38}, "C15": {"Vzz_1e21_V_per_m2": 0.73, "asymmetry": 0.78}, "C16": {"Vzz_1e21_V_per_m2": 0.55, "asymmetry": 0.68}, "C17": {"Vzz_1e21_V_per_m2": -0.35, "asymmetry": 0.93}, "C18": {"Vzz_1e21_V_per_m2": 3.58, "asymmetry": 0.32}, "H1": {"Vzz_1e21_V_per_m2": 2.54, "asymmetry": 0.02, "isotope": "2H", "quadrupole_coupling_size_MHz": 0.176, "highest_NQR_line_MHz": 0.133}, "H2": {"Vzz_1e21_V_per_m2": 2.64, "asymmetry": 0.01, "isotope": "2H", "quadrupole_coupling_size_MHz": 0.183, "highest_NQR_line_MHz": 0.138}, "H3": {"Vzz_1e21_V_per_m2": 2.61, "asymmetry": 0.02, "isotope": "2H", "quadrupole_coupling_size_MHz": 0.18, "highest_NQR_line_MHz": 0.136}, "H4": {"Vzz_1e21_V_per_m2": 2.78, "asymmetry": 0.03, "isotope": "2H", "quadrupole_coupling_size_MHz": 0.192, "highest_NQR_line_MHz": 0.145}, "H5": {"Vzz_1e21_V_per_m2": 2.61, "asymmetry": 0.02, "isotope": "2H", "quadrupole_coupling_size_MHz": 0.18, "highest_NQR_line_MHz": 0.136}, "H6": {"Vzz_1e21_V_per_m2": 2.82, "asymmetry": 0.02, "isotope": "2H", "quadrupole_coupling_size_MHz": 0.195, "highest_NQR_line_MHz": 0.147}, "H7": {"Vzz_1e21_V_per_m2": 2.69, "asymmetry": 0.01, "isotope": "2H", "quadrupole_coupling_size_MHz": 0.186, "highest_NQR_line_MHz": 0.14}, "H8": {"Vzz_1e21_V_per_m2": 2.79, "asymmetry": 0.04, "isotope": "2H", "quadrupole_coupling_size_MHz": 0.193, "highest_NQR_line_MHz": 0.146}, "H9": {"Vzz_1e21_V_per_m2": 2.64, "asymmetry": 0.04, "isotope": "2H", "quadrupole_coupling_size_MHz": 0.182, "highest_NQR_line_MHz": 0.138}, "H10": {"Vzz_1e21_V_per_m2": 2.77, "asymmetry": 0.03, "isotope": "2H", "quadrupole_coupling_size_MHz": 0.191, "highest_NQR_line_MHz": 0.145}, "H11": {"Vzz_1e21_V_per_m2": 2.65, "asymmetry": 0.03, "isotope": "2H", "quadrupole_coupling_size_MHz": 0.183, "highest_NQR_line_MHz": 0.138}, "H12": {"Vzz_1e21_V_per_m2": 2.78, "asymmetry": 0.03, "isotope": "2H", "quadrupole_coupling_size_MHz": 0.192, "highest_NQR_line_MHz": 0.145}, "H13": {"Vzz_1e21_V_per_m2": 2.68, "asymmetry": 0.03, "isotope": "2H", "quadrupole_coupling_size_MHz": 0.185, "highest_NQR_line_MHz": 0.14}, "H14": {"Vzz_1e21_V_per_m2": 2.78, "asymmetry": 0.03, "isotope": "2H", "quadrupole_coupling_size_MHz": 0.192, "highest_NQR_line_MHz": 0.145}, "H15": {"Vzz_1e21_V_per_m2": 2.74, "asymmetry": 0.22, "isotope": "2H", "quadrupole_coupling_size_MHz": 0.19, "highest_NQR_line_MHz": 0.152}, "H16": {"Vzz_1e21_V_per_m2": 2.65, "asymmetry": 0.04, "isotope": "2H", "quadrupole_coupling_size_MHz": 0.183, "highest_NQR_line_MHz": 0.139}, "H17": {"Vzz_1e21_V_per_m2": 2.79, "asymmetry": 0.03, "isotope": "2H", "quadrupole_coupling_size_MHz": 0.192, "highest_NQR_line_MHz": 0.146}, "H18": {"Vzz_1e21_V_per_m2": 2.78, "asymmetry": 0.02, "isotope": "2H", "quadrupole_coupling_size_MHz": 0.192, "highest_NQR_line_MHz": 0.145}, "H19": {"Vzz_1e21_V_per_m2": 2.77, "asymmetry": 0.03, "isotope": "2H", "quadrupole_coupling_size_MHz": 0.192, "highest_NQR_line_MHz": 0.145}, "H20": {"Vzz_1e21_V_per_m2": 2.65, "asymmetry": 0.05, "isotope": "2H", "quadrupole_coupling_size_MHz": 0.183, "highest_NQR_line_MHz": 0.14}, "H21": {"Vzz_1e21_V_per_m2": 2.67, "asymmetry": 0.21, "isotope": "2H", "quadrupole_coupling_size_MHz": 0.184, "highest_NQR_line_MHz": 0.148}, "H22": {"Vzz_1e21_V_per_m2": 2.67, "asymmetry": 0.04, "isotope": "2H", "quadrupole_coupling_size_MHz": 0.185, "highest_NQR_line_MHz": 0.14}, "H23": {"Vzz_1e21_V_per_m2": 2.67, "asymmetry": 0.02, "isotope": "2H", "quadrupole_coupling_size_MHz": 0.185, "highest_NQR_line_MHz": 0.139}, "H24": {"Vzz_1e21_V_per_m2": 2.8, "asymmetry": 0.03, "isotope": "2H", "quadrupole_coupling_size_MHz": 0.193, "highest_NQR_line_MHz": 0.146}, "H25": {"Vzz_1e21_V_per_m2": 2.58, "asymmetry": 0.03, "isotope": "2H", "quadrupole_coupling_size_MHz": 0.179, "highest_NQR_line_MHz": 0.136}, "H26": {"Vzz_1e21_V_per_m2": 2.84, "asymmetry": 0.04, "isotope": "2H", "quadrupole_coupling_size_MHz": 0.196, "highest_NQR_line_MHz": 0.149}, "H27": {"Vzz_1e21_V_per_m2": 2.73, "asymmetry": 0.04, "isotope": "2H", "quadrupole_coupling_size_MHz": 0.189, "highest_NQR_line_MHz": 0.143}, "H28": {"Vzz_1e21_V_per_m2": 2.81, "asymmetry": 0.02, "isotope": "2H", "quadrupole_coupling_size_MHz": 0.194, "highest_NQR_line_MHz": 0.147}, "H29": {"Vzz_1e21_V_per_m2": 2.64, "asymmetry": 0.03, "isotope": "2H", "quadrupole_coupling_size_MHz": 0.182, "highest_NQR_line_MHz": 0.138}, "H30": {"Vzz_1e21_V_per_m2": 2.82, "asymmetry": 0.02, "isotope": "2H", "quadrupole_coupling_size_MHz": 0.195, "highest_NQR_line_MHz": 0.147}, "O1": {"Vzz_1e21_V_per_m2": -13.2, "asymmetry": 0.56, "isotope": "17O", "quadrupole_coupling_size_MHz": 8.17, "highest_NQR_line_MHz": 2.32}, "O2": {"Vzz_1e21_V_per_m2": -18.0, "asymmetry": 0.3, "isotope": "17O", "quadrupole_coupling_size_MHz": 11.2, "highest_NQR_line_MHz": 3.29}, "O3": {"Vzz_1e21_V_per_m2": -17.7, "asymmetry": 0.26, "isotope": "17O", "quadrupole_coupling_size_MHz": 11.0, "highest_NQR_line_MHz": 3.25}, "O4": {"Vzz_1e21_V_per_m2": -13.5, "asymmetry": 0.47, "isotope": "17O", "quadrupole_coupling_size_MHz": 8.38, "highest_NQR_line_MHz": 2.42}, "N1": {"Vzz_1e21_V_per_m2": -6.8, "asymmetry": 0.37, "Vzz_axis": "at 89° to the line to its nearest atom, an H", "isotope": "14N", "quadrupole_coupling_size_MHz": 3.36, "highest_NQR_line_MHz": 2.83}, "N2": {"Vzz_1e21_V_per_m2": -6.96, "asymmetry": 0.38, "Vzz_axis": "at 85° to the line to its nearest atom, an H", "isotope": "14N", "quadrupole_coupling_size_MHz": 3.44, "highest_NQR_line_MHz": 2.91}}}, "ground_state": {"method": "r²SCAN+rVV10", "program": "dft", "energy_above_hull_meV_per_atom": 107, "magnetic_order": "none"}, "notes_on_the_results": {"notes": ["By Löwdin's projections, N1's p orbital along the axis of Vzz holds 1.59 electrons, and the two across it 1.24 each on average; N2's p orbital along the axis of Vzz holds 1.60 electrons, and the two across it 1.24 each on average. These counts move charge from anions to cations, so they compare only between sites with like neighbours, and to about 0.03 electron. In our tests such counts followed large changes of a gradient, but not always those of about 10%.", "Where the asymmetry is near 1, Vzz's sign and axis say little.", "The remaining notes are on the crystal's structure and ground state.", "Its volume ends 9% smaller than in the measured structure from which it began. The calculation leaves out thermal and zero-point expansion."]}, "run_times": {"this_property": ["r²SCAN+rVV10 single point with electric field gradients (54 atoms, 96 k-points): 35 s on 16 vCPUs (Intel Xeon).", "r²SCAN+rVV10 single point (54 atoms, 96 k-points): 35 s on 16 vCPUs (AMD EPYC).", "Together these used 19 vCPU-minutes."]}}